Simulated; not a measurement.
{"material": "Ti₃Pt₅ on diamond(001)", "family": "contacts to diamond", "design": {"semiconductor": "diamond", "face": "(001)", "contact": "Ti3Pt5", "termination": null}, "name": "Ti₃Pt₅ on diamond(001)", "semiconductor": "diamond", "semiconductor_face": "(001)", "contact": "Ti3Pt5", "contact_structure": "relaxed from COD 1522192", "contact_space_group": "Ibam", "spin": "none, so any magnetic order is left out", "terminating_element": null, "segregated_element": null, "method": "Periodic cells of alternating semiconductor and contact, each with two interfaces and its own orientation of the contact, which takes the strain. The learned potential PET-MAD chose each cell's endings and arrangement. Our DFT code then relaxed all but the semiconductor's middle in r²SCAN (PAW, 480 eV). A barrier joins r²SCAN's Fermi level to the bulk's HSE06 band edges through the electrostatic potential in that middle, with spin–orbit coupling in the valence edge. It and the interface energy are means of the cell's two interfaces. The interface energy is against the bulk semiconductor and the strained contact, whose strain energy is the learned potential's, at the chemical potentials given, which are in the middle of any range that is left free, and against the pure element for any added atoms. That with no reservoir has each cell at the potentials that favour it least, of those that the two crystals allow. A relaxation has settled once its forces are under 0.12 eV/Å and the next step promises under 0.03 eV, or once they are under 0.35 eV/Å and two steps have gained under 0.03 eV.", "check_against_measurements": {"summary": "This method failed its comparison with measurements on such contacts. Against published hole barriers of 38 contacts on bare or terminated diamond, it was 0.62 eV off (root mean square), and 0.31 eV too high on average. The difference between two contacts or terminations was 0.66 eV off, which ties with the 0.67 eV of predicting none. Compounds and interface energies are unchecked. That comparison came before terminated faces were made to keep their order, and a rerun of most of those cases was no better. The calculated gap is 5.30 eV, against a measured 5.47 (as quoted by Baumann and Nemanich, Journal of Applied Physics 83, 2072, 1998). So these values are this method's, and aren't known to be a real contact's.", "properties": {}}, "notes": ["with one cell, the barrier is that of the arrangement found, and another search could give a different one", "every interface is clean and at 0 K; the search lets the outer 3 to 4 Å of each crystal mix, which for a reactive metal can take up most or all of the contact, as that may be only 11 Å thick", "the search is short and can miss the lowest arrangement, and the barriers have no image lowering or band bending", "the k-mesh is shifted to leave out the zone's centre, so states at a band's very edge aren't sampled; a negative barrier means that the Fermi level lies in the band, and its size is rough", "VASP supplied the band edges' small steps from the k-mesh to the true extrema, and the spin–orbit shift"], "electron_barrier_eV": 3.83, "hole_barrier_eV": 1.47, "hse06_band_gap_eV": 5.3, "interface_energy_J_per_m2": 3.94, "interface_energy_with_no_reservoir_J_per_m2": 4.63, "values_are": "means over the cells", "cells_without_a_result": 0, "barrier_standard_error_eV": 0.18, "barrier_standard_error_is": "from the difference between a cell's two interfaces", "chemical_potentials_against_the_elements_eV": {"C": 0.0, "Ti": -1.37, "Pt": -0.82}, "cells": [{"contact_face": "(011)", "contact_strains_percent": [5.7, -3.8], "area_angstrom2": 38.0, "formula": "C108Pt21Ti15", "electron_barrier_eV": 3.83, "hole_barrier_eV": 1.47, "interface_energy_J_per_m2": 3.94, "rough_electron_barriers_at_the_semiconductors_upper_and_lower_faces_from_the_field_in_its_middle_eV": [3.65, 4.01], "k_mesh": [6, 4, 1], "largest_force_eV_per_angstrom": 0.273, "relaxation_settled": true, "thickest_mixed_layer_angstrom": 0.0, "contact_atoms": 36, "contact_atoms_over_3.6_angstrom_from_the_semiconductors": 22, "structure_from_the_learned_potential": {"lattice_angstrom": [[2.518, 5.035, 0.0], [-5.035, 5.035, 0.0], [-0.083, 1.679, 31.391]], "species": ["Pt", "Pt", "Pt", "Ti", "Pt", "Ti", "Ti", "C", "C", "C", "C", "C", "C", "C", "C", "C", "C", "C", "C", "C", "C", "C", "C", "C", "C", "C", "C", "C", "C", "C", "C", "C", "C", "C", "C", "C", "C", "C", "C", "C", "C", "C", "C", "C", "C", "C", "C", "C", "C", "C", "C", "C", "C", "C", "C", "C", "C", "C", "C", "C", "C", "C", "C", "C", "C", "C", "C", "C", "C", "C", "C", "C", "C", "C", "C", "C", "C", "C", "C", "C", "C", "C", "C", "C", "C", "C", "C", "C", "C", "C", "C", "C", "C", "C", "C", "C", "C", "C", "C", "C", "C", "C", "C", "C", "C", "C", "C", "C", "C", "C", "C", "C", "C", "C", "C", "Ti", "Ti", "Pt", "Ti", "Pt", "Pt", "Pt", "Pt", "Ti", "Pt", "Ti", "Ti", "Pt", "Pt", "Pt", "Pt", "Ti", "Ti", "Pt", "Ti", "Pt", "Pt", "Pt", "Pt", "Ti", "Pt", "Ti", "Ti", "Pt"], "cartesian_positions_angstrom": [[-1.927, 2.627, -11.381], [-0.709, 5.183, -11.246], [0.195, 1.089, -10.597], [1.187, 3.718, -10.03], [-1.305, 8.815, -9.66], [-2.548, 6.203, -9.191], [0.228, 6.332, -9.052], [-3.785, 5.028, -8.011], [-1.243, 7.536, -8.009], [-1.262, 2.953, -7.974], [1.262, 2.915, -7.98], [1.258, 4.615, -7.972], [-1.26, 4.624, -7.973], [-2.517, 10.034, -7.182], [-0.005, 2.608, -7.162], [-2.503, 7.596, -7.147], [-2.523, 4.987, -7.14], [-2.519, 2.569, -7.133], [0.002, 4.943, -7.129], [-0.02, 1.27, -6.318], [0.02, 6.28, -6.28], [-2.517, 6.297, -6.258], [-2.484, 8.826, -6.197], [-2.543, 3.775, -6.187], [0.004, 3.769, -6.157], [-1.253, 1.256, -5.37], [-3.785, 6.296, -5.382], [-1.249, 6.295, -5.361], [-3.778, 3.781, -5.314], [1.274, 3.782, -5.324], [-1.267, 3.775, -5.319], [-1.264, 5.035, -4.444], [-1.261, 2.517, -4.448], [-3.775, 7.551, -4.458], [1.265, 5.036, -4.447], [-3.779, 5.044, -4.454], [-1.257, 7.556, -4.449], [0.0, 0.0, -3.561], [0.0, 2.518, -3.561], [0.0, 5.036, -3.561], [0.0, 7.553, -3.561], [-2.518, 5.036, -3.561], [-2.518, 7.553, -3.561], [0.0, 1.259, -2.67], [0.0, 3.777, -2.67], [0.0, 6.294, -2.67], [-2.518, 3.777, -2.67], [-2.518, 6.294, -2.67], [-2.518, 8.812, -2.67], [-1.259, 8.812, -1.78], [-3.777, 6.294, -1.78], [1.259, 3.777, -1.78], [-1.259, 1.259, -1.78], [-1.259, 3.777, -1.78], [-1.259, 6.294, -1.78], [-3.777, 5.036, -0.89], [-3.777, 7.553, -0.89], [1.259, 5.036, -0.89], [-1.259, 2.518, -0.89], [-1.259, 5.036, -0.89], [-1.259, 7.553, -0.89], [0.0, 7.553, 0.0], [-2.518, 5.036, 0.0], [-2.518, 7.553, 0.0], [0.0, 0.0, 0.0], [0.0, 2.518, 0.0], [0.0, 5.036, 0.0], [-2.518, 3.777, 0.89], [-2.518, 6.294, 0.89], [-2.518, 8.812, 0.89], [0.0, 1.259, 0.89], [0.0, 3.777, 0.89], [0.0, 6.294, 0.89], [-1.259, 1.259, 1.78], [-1.259, 3.777, 1.78], [-1.259, 6.294, 1.78], [-1.259, 8.812, 1.78], [-3.777, 6.294, 1.78], [1.259, 3.777, 1.78], [-1.259, 2.518, 2.67], [-1.259, 5.036, 2.67], [-1.259, 7.553, 2.67], [-3.777, 5.036, 2.67], [-3.777, 7.553, 2.67], [1.259, 5.036, 2.67], [0.0, 0.0, 3.561], [0.0, 2.518, 3.561], [0.0, 5.036, 3.561], [-2.518, 2.518, 3.561], [-2.518, 5.036, 3.561], [-2.518, 7.553, 3.561], [0.007, 1.255, 4.399], [0.002, 6.296, 4.409], [-2.512, 6.285, 4.408], [-0.002, 3.783, 4.506], [-2.521, 8.812, 4.491], [-2.515, 3.773, 4.497], [-1.263, 6.288, 5.258], [-3.775, 6.304, 5.248], [-1.249, 1.244, 5.257], [-3.774, 3.787, 5.404], [-1.252, 3.79, 5.431], [1.256, 3.781, 5.431], [-1.249, 2.427, 6.228], [-1.256, 7.469, 6.24], [-3.767, 5.137, 6.237], [1.259, 5.108, 6.263], [-1.245, 5.153, 6.264], [-3.776, 7.472, 6.252], [0.004, 7.143, 7.024], [0.005, 0.442, 7.073], [0.009, 2.083, 7.074], [0.015, 5.452, 7.093], [-2.509, 5.521, 7.074], [-2.506, 7.149, 7.083], [-3.303, 3.883, 8.113], [-1.372, 1.788, 8.714], [-0.089, 4.213, 8.891], [-3.314, 7.156, 9.104], [-2.551, 9.919, 9.558], [-0.97, 7.374, 10.33], [-2.356, 4.932, 10.383], [-0.675, 2.639, 11.049], [0.224, 5.245, 11.294], [-3.05, 8.358, 11.882], [-4.283, 5.794, 11.951], [-2.787, 3.339, 12.652], [-1.867, 6.035, 12.918], [-1.277, 1.509, 13.576], [-0.069, 4.044, 13.671], [-4.563, 4.55, 14.249], [-3.629, 7.216, 14.58], [-2.128, 4.765, 15.195], [-0.832, 7.292, 15.264], [0.937, 5.345, 15.947], [-0.675, 2.949, 16.269], [-4.101, 5.542, 16.846], [-2.931, 8.111, 16.956], [-1.325, 5.659, 17.502], [-2.926, 3.221, 17.833], [-1.129, 1.303, 18.515], [0.181, 3.925, 18.588], [-3.33, 6.432, 19.215], [-2.431, 9.03, 19.612]]}, "structure_relaxed_in_r2scan": {"lattice_angstrom": [[2.518, 5.035, 0.0], [-5.035, 5.035, 0.0], [-0.113, 1.681, 31.364]], "species": ["Pt", "Pt", "Pt", "Ti", "Pt", "Ti", "Ti", "C", "C", "C", "C", "C", "C", "C", "C", "C", "C", "C", "C", "C", "C", "C", "C", "C", "C", "C", "C", "C", "C", "C", "C", "C", "C", "C", "C", "C", "C", "C", "C", "C", "C", "C", "C", "C", "C", "C", "C", "C", "C", "C", "C", "C", "C", "C", "C", "C", "C", "C", "C", "C", "C", "C", "C", "C", "C", "C", "C", "C", "C", "C", "C", "C", "C", "C", "C", "C", "C", "C", "C", "C", "C", "C", "C", "C", "C", "C", "C", "C", "C", "C", "C", "C", "C", "C", "C", "C", "C", "C", "C", "C", "C", "C", "C", "C", "C", "C", "C", "C", "C", "C", "C", "C", "C", "C", "C", "Ti", "Ti", "Pt", "Ti", "Pt", "Pt", "Pt", "Pt", "Ti", "Pt", "Ti", "Ti", "Pt", "Pt", "Pt", "Pt", "Ti", "Ti", "Pt", "Ti", "Pt", "Pt", "Pt", "Pt", "Ti", "Pt", "Ti", "Ti", "Pt"], "cartesian_positions_angstrom": [[-1.901, 2.628, -11.388], [-0.668, 5.167, -11.275], [0.225, 1.087, -10.627], [1.182, 3.696, -10.051], [-1.317, 8.814, -9.661], [-2.506, 6.123, -9.194], [0.292, 6.422, -9.104], [-3.781, 5.034, -8.014], [-1.25, 7.519, -8.026], [-1.258, 2.945, -7.976], [1.262, 2.93, -7.985], [1.253, 4.642, -7.978], [-1.26, 4.634, -7.969], [-2.51, 10.044, -7.179], [-0.002, 2.613, -7.156], [-2.508, 7.603, -7.15], [-2.529, 4.987, -7.125], [-2.52, 2.556, -7.126], [-0.003, 4.938, -7.119], [-0.012, 1.279, -6.308], [0.013, 6.277, -6.268], [-2.522, 6.301, -6.259], [-2.483, 8.825, -6.199], [-2.546, 3.771, -6.184], [0.002, 3.77, -6.15], [-1.254, 1.257, -5.372], [-3.783, 6.296, -5.376], [-1.257, 6.3, -5.368], [-3.778, 3.781, -5.315], [1.272, 3.774, -5.319], [-1.265, 3.772, -5.309], [-1.264, 5.044, -4.453], [-1.263, 2.51, -4.451], [-3.774, 7.548, -4.454], [1.268, 5.039, -4.455], [-3.78, 5.043, -4.452], [-1.259, 7.552, -4.448], [0.0, 0.0, -3.561], [0.0, 2.518, -3.561], [0.0, 5.036, -3.561], [0.0, 7.553, -3.561], [-2.518, 5.036, -3.561], [-2.518, 7.553, -3.561], [0.0, 1.259, -2.67], [0.0, 3.777, -2.67], [0.0, 6.294, -2.67], [-2.518, 3.777, -2.67], [-2.518, 6.294, -2.67], [-2.518, 8.812, -2.67], [-1.259, 8.812, -1.78], [-3.777, 6.294, -1.78], [1.259, 3.777, -1.78], [-1.259, 1.259, -1.78], [-1.259, 3.777, -1.78], [-1.259, 6.294, -1.78], [-3.777, 5.036, -0.89], [-3.777, 7.553, -0.89], [1.259, 5.036, -0.89], [-1.259, 2.518, -0.89], [-1.259, 5.036, -0.89], [-1.259, 7.553, -0.89], [0.0, 7.553, 0.0], [-2.518, 5.036, 0.0], [-2.518, 7.553, 0.0], [0.0, 0.0, 0.0], [0.0, 2.518, 0.0], [0.0, 5.036, 0.0], [-2.518, 3.777, 0.89], [-2.518, 6.294, 0.89], [-2.518, 8.812, 0.89], [0.0, 1.259, 0.89], [0.0, 3.777, 0.89], [0.0, 6.294, 0.89], [-1.259, 1.259, 1.78], [-1.259, 3.777, 1.78], [-1.259, 6.294, 1.78], [-1.259, 8.812, 1.78], [-3.777, 6.294, 1.78], [1.259, 3.777, 1.78], [-1.259, 2.518, 2.67], [-1.259, 5.036, 2.67], [-1.259, 7.553, 2.67], [-3.777, 5.036, 2.67], [-3.777, 7.553, 2.67], [1.259, 5.036, 2.67], [0.0, 0.0, 3.561], [0.0, 2.518, 3.561], [0.0, 5.036, 3.561], [-2.518, 2.518, 3.561], [-2.518, 5.036, 3.561], [-2.518, 7.553, 3.561], [-0.002, 1.257, 4.405], [0.001, 6.292, 4.407], [-2.52, 6.294, 4.408], [0.001, 3.782, 4.507], [-2.522, 8.812, 4.498], [-2.523, 3.779, 4.499], [-1.258, 6.288, 5.251], [-3.783, 6.306, 5.252], [-1.257, 1.249, 5.263], [-3.785, 3.779, 5.411], [-1.261, 3.779, 5.431], [1.261, 3.775, 5.441], [-1.26, 2.427, 6.232], [-1.271, 7.46, 6.233], [-3.784, 5.142, 6.233], [1.257, 5.11, 6.27], [-1.265, 5.137, 6.267], [-3.78, 7.469, 6.258], [-0.008, 7.156, 7.031], [0.001, 0.431, 7.089], [-0.002, 2.075, 7.081], [-0.004, 5.405, 7.1], [-2.525, 5.504, 7.08], [-2.524, 7.136, 7.088], [-3.322, 3.868, 8.128], [-1.444, 1.739, 8.746], [-0.105, 4.159, 8.886], [-3.36, 7.146, 9.105], [-2.577, 9.869, 9.584], [-1.027, 7.34, 10.287], [-2.393, 4.883, 10.405], [-0.738, 2.634, 11.052], [0.179, 5.226, 11.3], [-3.093, 8.298, 11.903], [-4.324, 5.792, 11.918], [-2.857, 3.255, 12.647], [-1.906, 5.98, 12.912], [-1.247, 1.472, 13.577], [-0.102, 4.045, 13.674], [-4.514, 4.543, 14.22], [-3.598, 7.23, 14.548], [-2.101, 4.737, 15.211], [-0.822, 7.261, 15.249], [0.935, 5.302, 15.925], [-0.637, 2.895, 16.231], [-4.084, 5.53, 16.777], [-2.904, 8.102, 16.951], [-1.339, 5.665, 17.51], [-2.906, 3.209, 17.808], [-1.118, 1.253, 18.457], [0.18, 3.916, 18.549], [-3.35, 6.406, 19.189], [-2.432, 9.006, 19.598]]}}], "notes_on_the_results": {"notes": ["the search could add or remove atoms at the chemical potentials given, as if from a reservoir, and the interface energy includes what that gained; had the two crystals been their only source, with pure elements left over, the same cells would give 4.63 J/m², or less if those elements reacted in turn"]}, "run_times": ["structure search with the learned potential PET-MAD (144 atoms): 867 s on 16 vCPUs (Intel Xeon).", "r²SCAN relaxation in our DFT code (144 atoms): 367 s on 16 vCPUs (AMD EPYC).", "r²SCAN single point in our DFT code (144 atoms): 324 s on 16 vCPUs (AMD EPYC)."]}